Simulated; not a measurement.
{"formula": "Cd4MnTe5", "space_group": "I-4", "property": "band gap", "method": {"name": "HSE06, without phonons or spin–orbit coupling, but for the values that name the coupling", "program": "dft", "known_error": "In our tests on eight chalcogenides of divalent manganese, HSE06 missed the measured gap by 0.3 eV on average, and was about 1 eV too narrow in the one oxide."}, "notes": ["Whether the gap is direct is judged in the zone of the magnetic cell, which is twice as large as the crystal's primitive cell and folds its bands.", "That is with the moments along c, and is only an estimate, since a magnet's band edges may be other states in the two methods.", "The remaining notes are on the crystal's structure and ground state.", "r²SCAN+rVV10 can choose the wrong magnetic order, or give one to a crystal that really has none."], "caution": "The crystal's structure or ground state is in some doubt; see the notes after the results.", "values": {"band_gap_eV": 1.93, "gap_type": "direct", "least_direct_gap_eV": 1.93, "band_gap_with_spin_orbit_eV": 1.71}, "measured": ["Measured on Cd0.8Mn0.2Te (alloy, F-43m): band gap 1.9 eV (0 K, band-edge photoluminescence).", "Measured on MnCd4Te5 (alloy, F-43m): band gap 1.72 eV (UV-visible-NIR absorption edge)."], "structure": {"cell": {"a": 10.23, "c": 6.471}, "sites": [["Cd", "8g", 0.1003, 0.2981, 0.5006], ["Mn", "2a", 0, 0, 0], ["Te", "2c", 0, 0.5, 0.25], ["Te", "8g", 0.0969, 0.8051, 0.7582]], "relaxed_in": "r²SCAN+rVV10", "starting_structure": "a calculated one from the Materials Project"}, "ground_state": {"method": "r²SCAN+rVV10", "program": "dft", "energy_above_hull_meV_per_atom": 7, "band_gap_eV": 1.5, "band_gap_with_spin_orbit_eV": 1.28, "magnetic_order": "antiferromagnetic"}, "notes_on_the_results": {"notes": ["The gap with spin–orbit coupling is HSE06's, less the 0.22 eV that the coupling takes from the gap in r²SCAN+rVV10 on this structure.", "The remaining notes are on the crystal's structure and ground state.", "The ground state's band edges weren't searched for again with spin–orbit coupling, so its gap with that may be too wide."]}, "run_times": {"this_property": ["HSE06 single point with band energies (20 atoms, 12 k-points, bands at 2 k-points, spin-polarised): 78 s on 32 vCPUs (AMD EPYC).", "PBEsol+U single point (20 atoms, 4 k-points, spin-polarised): 11 s on 4 vCPUs (AMD EPYC 9R45).", "HSE06 single point (20 atoms, 12 k-points, spin-polarised): 3.8 min on 32 vCPUs (Intel Xeon).", "Together these used 2.7 vCPU-hours."]}}